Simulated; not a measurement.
{"formula": "Mg2MnAsO6", "space_group": "P1", "property": "magnetic ordering temperature, exchange couplings and magnons", "method": {"name": "r²SCAN+U (U = 1.7 eV on Mn) fit to collinear orders' energies, with a classical Monte Carlo", "program": "The DFT code and UppASD 6.0.2", "known_error": "On oxides and fluorides with a U it was mostly too low, and came within a quarter of the measured ordering temperature for 7 of 9 in our first test but only 1 of 11 in a second, where it gave 0.1 to 2 times the measured one, and it was far too high for a ferromagnetic iodide."}, "notes": ["The couplings are from the energies of collinear orders, with the relaxed crystal held. 40 runs were made, in cells of up to 40 atoms. The k-meshes have 24 to 60 points.", "The magnons are from linear spin-wave theory without anisotropy.", "The Curie–Weiss temperature is much rougher than an ordering temperature, and can have the wrong sign where couplings compete.", "A coupling's neighbours are the number of such pairs that an atom of its first site has, on average.", "With the same couplings, quantum spins S would have mean-field and Curie–Weiss temperatures (S + 1)/S times as large as these classical ones.", "With a U the couplings and magnons may still be too strong. Classical spins order too low, which can hide that in the temperature.", "The remaining notes are on the crystal's structure and ground state.", "In our tests on oxides, the gap in r²SCAN with a U missed measured ones by 0.5 eV on average, and was about as often too wide as too narrow.", "r²SCAN+U can choose the wrong magnetic order, or give one to a crystal that really has none."], "values": {"neel_temperature_K": 21, "mean_field_temperature_K": 31, "curie_weiss_temperature_K": -14, "model_keeps_the_order": true, "magnon_bandwidth_meV": 5.0, "fastest_magnon_speed_km_per_s": 2.1, "slowest_magnon_speed_km_per_s": 0.64, "mean_spins_with_what_they_induce_μB": {"Mn": 4.0}, "chief_couplings": [{"pair": "Mn–Mn", "distance_Å": 4.94, "neighbours": 2, "spins": "parallel", "J_meV": 0.19}, {"pair": "Mn–Mn", "distance_Å": 5.05, "neighbours": 2, "spins": "opposed", "J_meV": -0.47}, {"pair": "Mn–Mn", "distance_Å": 5.12, "neighbours": 2, "spins": "opposed", "J_meV": -1.98}, {"pair": "Mn–Mn", "distance_Å": 5.24, "neighbours": 2, "spins": "parallel", "J_meV": 0.78}, {"pair": "Mn–Mn", "distance_Å": 5.34, "neighbours": 2, "spins": "opposed", "J_meV": 0.29}, {"pair": "Mn–Mn", "distance_Å": 5.42, "neighbours": 2, "spins": "opposed", "J_meV": -0.75}, {"pair": "Mn–Mn", "distance_Å": 7.18, "neighbours": 2, "spins": "parallel", "J_meV": 0.02}, {"pair": "Mn–Mn", "distance_Å": 7.21, "neighbours": 2, "spins": "parallel", "J_meV": 0.06}, {"pair": "Mn–Mn", "distance_Å": 7.61, "neighbours": 2, "spins": "parallel", "J_meV": 0.07}, {"pair": "Mn–Mn", "distance_Å": 8.7, "neighbours": 2, "spins": "opposed", "J_meV": 0.02}]}, "structure": {"cell": {"a": 4.936, "b": 5.054, "c": 5.236, "alpha": 62.54, "beta": 89.83, "gamma": 61.69}, "sites": [["Mg", "1a", 0, 0, 0], ["Mg", "1a", 0.4881, 0.0138, 0.4838], ["Mn", "1a", 0.2749, 0.4451, 0.8553], ["As", "1a", 0.7862, 0.4241, 0.3743], ["O", "1a", 0.0536, 0.2727, 0.1611], ["O", "1a", 0.1624, 0.2637, 0.6544], ["O", "1a", 0.424, 0.5209, 0.1594], ["O", "1a", 0.5695, 0.5253, 0.65], ["O", "1a", 0.697, 0.8619, 0.1847], ["O", "1a", 0.8845, 0.973, 0.6316]], "relaxed_in": "r²SCAN+U (U = 1.7 eV on Mn)", "starting_structure": "a calculated one from the Alexandria database"}, "ground_state": {"method": "r²SCAN+U", "program": "dft", "energy_above_hull_meV_per_atom": 92, "magnetic_order": "antiferromagnetic"}, "notes_on_the_results": {"notes": ["They are fitted to E = −Σ J e·e over pairs of unit vectors, so a positive J favours parallel spins. There are 16 couplings, out to 8.9 Å, which take in those of longer bonds. Of the couplings, 6 are too small to tell from none, and taken as none. The fit misses the energies by 0.01 meV per spin, where those energies span 6.7 meV per spin.", "All of one atom's couplings add up to: Mn +8.04 meV. In such a sum each counts as positive where it favours this order. In the model, parallel spins lie 5.8 meV per spin above this order, with the structure held.", "In the model this order is stable against every small turn, so no spiral, canting or other order lies lower."]}, "run_times": {"this_property": ["r²SCAN+U single point, 40 runs (spin-polarised): from 9 s (20 atoms, 60 k-points) to 40 s (40 atoms, 30 k-points) on 16 vCPUs, summing to 14 min.", "UppASD, classical Heisenberg Monte Carlo temperature scan with the model's ground state and spin waves (2 spins and 20 couplings per cell, supercells of some thousands of spins): 17 s on 16 vCPUs (Intel Xeon).", "Together these used 3.8 vCPU-hours."]}}